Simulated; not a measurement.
{"formula": "Ba2NiCu3Si2", "space_group": "P3m1", "property": "optical response and colour of a metal", "method": {"name": "r²SCAN", "program": "dft", "known_error": "In our tests on 21 metals, its reflectance near 633 nm missed the measured one by 4 percentage points in the median, but by 19 to 28 in copper, TiN and AuAl₂, and in an earlier test by 38 in VN."}, "notes": ["The spectrum is that of independent particles, without local fields or spin–orbit coupling. The free electrons' damping isn't calculated, but taken as 0.1 eV. The transitions between bands are smeared by 0.1 eV, and their lifetimes, which would smooth peaks and dips, are left out.", "A reflectance is a flat surface's at normal incidence, and the colour is that of its mirror reflection in daylight. They and ε are means over polarisations. The film is free-standing and has that mean ε, and the sunlight is AM1.5G. The sphere is far smaller than the wavelength, and a value for a range is a mean over photon energy. The dip is the lowest clear local minimum from 390 to 750 nm, and its place is only rough.", "r²SCAN puts the filled d bands of Cu too high, so any transitions from them begin too low, in a true metal by some tenths of an eV.", "The lowest plasmon is taken as the first energy at which ε₁ rises through zero with an ε₂ under 2, or under 5 if that zero is sharp. The strongest peak of energy loss can lie far higher. Over 8 eV ε₁ often grazes zero, so the plasmon can be many eV wide, and another zero could have counted. Its energy hasn't been tested against measurement."], "values": {"unscreened_plasma_energy_of_free_electrons_eV": 4.13, "least_unscreened_plasma_energy_over_polarisations_eV": 2.16, "polarisation_of_plasmon_and_onset": "across c", "lowest_plasmon_eV": 10.99, "interband_onset_eV": null, "reflectance_percent": {"450 nm": 34, "550 nm": 51, "633 nm": 58, "650 nm": 58}, "permittivity_at_633_nm": {"ε1": -4.3, "ε2": 10}, "dip_in_reflectance": {"wavelength_nm": 430, "reflectance_percent": 29}, "interband_ε2": {"0.5 eV": 28, "0.75 eV": 23, "1 eV": 24, "1.25 eV": 18, "1.5 eV": 15, "2 eV": 9.5, "3 eV": 6.8, "5 eV": 5.0}, "plasmonic_quality_−ε1/ε2_at_633_nm": 0.43, "colour_CIELAB": {"L*": 77, "a*": -2, "b*": 18, "C*": 18}, "sunlight_absorbed_by_an_opaque_piece_percent": 45, "daylight_through_a_10_nm_film_percent": 45, "width_of_hyperbolic_range_eV": 0.0, "absorption_of_a_small_sphere_in_water_um2_per_um3": {"400 to 700 nm": 28, "700 to 1350 nm": 6.0}, "mean_interband_ε2_from_800_to_2500_nm": 21}, "structure": {"cell": {"a": 4.129, "c": 11.289}, "sites": [["Ba", "1a", 0, 0, 0], ["Ba", "1b", "1/3", "2/3", 0.4917], ["Ni", "1a", 0, 0, 0.2726], ["Cu", "1a", 0, 0, 0.7186], ["Cu", "1b", "1/3", "2/3", 0.2159], ["Cu", "1b", "1/3", "2/3", 0.7751], ["Si", "1c", "2/3", "1/3", 0.2542], ["Si", "1c", "2/3", "1/3", 0.7474]], "relaxed_in": "r²SCAN", "starting_structure": "a calculated one from the Open Quantum Materials Database"}, "ground_state": {"method": "r²SCAN", "program": "dft", "energy_above_hull_meV_per_atom": 17, "magnetic_order": "none"}, "notes_on_the_results": {"notes": ["The free electrons' plasma energy is 4.13 eV (4.8 across c and 2.2 along c). The plasmon is given for light polarised across c, where the crystal conducts best. That polarisation's ε₁ first rises through zero at 2.80 eV, but with an ε₂ of 4.7 that is too damped to count as a plasmon. With such a loss a zero counts only if its width is under a fifth of its energy, and this one's width is 0.69 eV. The lowest zero that is sharp, or has little loss, is the plasmon at 10.99 eV.", "Up to 8 eV, the mean ε₂ of the transitions between bands has a local peak of 8.4 at 4.2 eV. For light polarised across c, the ε₂ of the transitions between bands is already over 1 at 0.3 eV, the lowest energy that is looked at, so no onset is given. A clear window, in which it stays under 1 just above the plasmon, is looked for only where the plasmon lies under 5 eV.", "At 633 nm, by axis, ε is −9.1 + 9.3i across c and 5.3 + 12i along c. Depending on the polarisation, it reflects 67% across c and 39% along c, a contrast of 28 points.", "Between 0.5 and 5 eV, a small sphere of it in water absorbs with its most prominent peak at 2.64 eV, where its cross-section for each volume is 44 μm² per μm³ and ε is −2.1 + 4.8i for the polarisation that absorbs most. By 5 eV that cross-section has risen further, to 82. The sphere's plasmon needs ε₁ near −3.5 and a small ε₂.", "From 0.57 eV to 2.79 eV, ε₁ is negative for one polarisation and positive for another, and that is the widest of several such stretches. But to count as hyperbolic it has to be larger in size than ε₂ in both, and no such range is 0.05 eV wide. Within that stretch it comes nearest at 1.23 eV, where ε is −19 + 23i across c and 9.4 + 12i along c."]}, "run_times": {"this_property": ["r²SCAN single point with independent-particle optics (8 atoms, 432 k-points, 116 bands, k·p interpolation between the k-points): 86 s on 4 vCPUs (AMD EPYC)."]}}